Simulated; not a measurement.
{"subject": "Diffusion of F as an interstitial along the coincidence interface of RuAl(110) with Si-terminated 3C-SiC(111)", "series": ["Interstitials diffusing along the coincidence interface of RuAl(110) with Si-terminated 3C-SiC(111), in which the moving element changes", "Diffusion of F as an interstitial along interfaces of RuAl (CsCl type), in which the liner or cap changes"], "method": "Plane-wave PAW r²SCAN, at a cutoff of 570 eV, with no spin–orbit coupling, zero-point energy, tunnelling or entropy. The periodic cell has 316 sites and one defect, 12.3 Å from its images. Its size is fixed, as are the atoms at its second interface, 12.6 Å away through the RuAl and 10.4 Å on the other side. The perfect crystal's cell has 128 sites, and meshes that are about as dense. A learned potential proposed the defect's forms and the hops between them, some of several atoms at once, from 4.5 Å into the RuAl, where heights are negative, to 1.0 Å beyond the interface. The guest wasn't tried on the sites of the SiC or inside that, where it may lie lower. An optimiser of ours then relaxed on r²SCAN's forces the forms that might be lowest, and the forms and saddles of the lowest routes, aiming at 0.03 eV/Å, on 3 k-points and with a Gaussian smearing of 0.25 eV. Those runs had no spin. Hops in which atoms pass from site to site in a ring round the cell, or that take an antisite about half its width from the rest of the defect, were left out. Each relaxed hop was traced from end to end, in steps that move no atom by more than about 1 Å, so a short one may have no points but its ends and its top. No frequencies were calculated. Each energy is a single point on 15 k-points, with a search for lower electronic states, extrapolated from a smearing of 0.15 eV. There the program solves a few k-points and interpolates to the rest, and the search's trials take a coarser mesh. The other methods are such single points on r²SCAN's deciding structures, on 15 k-points, scaled to their own volume of RuAl: PBEsol (510 eV, lengths × 0.9975) and RPBE (510 eV, lengths × 1.0131). Lengths, charges and moments are r²SCAN's. A route is a chain of hops that carries F on without end, at least partly along the named direction, and its migration barrier is its highest point over that defect's lowest form. Each migration barrier counts from the lowest state in its own cell, so where the interface binds the mover it can have a higher one than the crystal and still carry more.", "known_errors": "In random cases without a gap, a second search, twice as hard and on another potential, changed the easiest direction's value by 0.03 eV on average (2% of the mean value), and by over 0.1 eV in 4 of 32, and the other direction's by 0.02 eV on average (1% of the mean value), and by over 0.1 eV in 3 of 32. In tests, mostly of metals' grain boundaries, a new search in a cell of about twice the area changed the easiest direction's value by 0.15 eV on average (8% of the mean value), and by over 0.1 eV in 7 of 12, and the other direction's by 0.13 eV on average (6% of the mean value), and by over 0.1 eV in 3 of 11. One ordered boundary or interface at 0 K isn't a real one, which is more disordered and has many routes.", "lab_check": "This sort missed its lab check, of activation energies along wires' interfaces. Differences between liners or caps were off by 0.39 eV, or 128% of their measured size. Real liners and caps are often amorphous, and ours are crystals.", "clean_interface": {"method": "r²SCAN", "surface_cells_of_wire_and_partner": [13, 20], "angle_between_their_shortest_lattice_vectors_deg": 16.1, "wire_strain_percent": 0, "partner_principal_strains_percent": [0.8, -1.3], "wire_thickness_A": 12.6, "partner_thickness_A": 10.4, "wire_atoms_in_a_full_layer": 26, "wire_atoms_added_at_the_interface": 0, "wires_outer_layers": [{"atoms": 26, "spacing_from_the_partners_first_layer_A": 2.27}], "pairs_across_the_interface": {"Al-C": {"shortest_A": 3.01}, "Al-Si": {"shortest_A": 2.57, "within_2.78_A": {"pairs_per_nm2": 5.5, "mean_A": 2.66}}, "Ru-C": {"shortest_A": 2.39, "within_2.66_A": {"pairs_per_nm2": 2.4, "mean_A": 2.45}}, "Ru-Si": {"shortest_A": 2.36, "within_3.08_A": {"pairs_per_nm2": 14.7, "mean_A": 2.55}}}, "work_of_separation_J_m2": 3.78, "work_of_parting_one_layer_within_the_wire_J_m2": 4.19, "found_by": "learned potentials' searches over translations and the number of the wire's formula units, with the lowest forms relaxed in r²SCAN. The orientation and termination were chosen, and the interface was kept sharp."}, "in_the_perfect_crystal": [{"defect": "F as an interstitial", "searched": {"PET-MAD": {"starts": 23, "forms": 2, "paths": 60}, "r²SCAN": {"forms": 2, "paths": 11, "further_tops_looked_at": 5}}, "forms": [{"form": "A", "F": {"neighbours_A": {"Al": [1.89, 1.89], "Ru": [2.11, 2.11]}, "next_atom_beyond_those_A": 2.74, "Voronoi_volume_A3": 10.1, "Bader_charge_e": -0.96, "moment_muB": 0.0}, "over_the_lowest_form_eV": {"r²SCAN": 0.0}}, {"form": "B", "F": {"neighbours_A": {"Al": [1.85, 1.85], "Ru": [2.24, 2.26, 2.27, 2.29]}, "next_atom_beyond_those_A": 3.35, "Voronoi_volume_A3": 9.4, "Bader_charge_e": -0.96, "moment_muB": 0.0}, "over_the_lowest_form_eV": {"r²SCAN": 0.17}}], "main_hops": [{"hop": 1, "between_forms": ["A", "A"], "atoms_that_move_A": [["F", 2.98], ["Ru", 0.9]], "F_at_the_top": {"neighbours_A": {"Al": [1.87, 2.25, 2.28], "Ru": [2.09, 2.09]}, "next_atom_beyond_those_A": 2.63, "Voronoi_volume_A3": 10.2, "Bader_charge_e": -0.96, "moment_muB": 0.0}, "top_over_its_two_ends_eV": {"r²SCAN": [0.12, 0.12]}, "top_over_the_lowest_form_eV": {"r²SCAN": 0.12}}], "lowest_route_in_any_direction": {"hops_in_a_repeat": 2, "repeat_A": 2.98, "highest_hop": 1, "migration_barrier_eV": {"r²SCAN": 0.12, "PBEsol": 0.12, "RPBE": 0.1}}}], "at_the_interface": [{"defect": "F as an interstitial", "searched": {"PET-MAD": {"starts": 224, "forms": 46, "paths": 361}, "r²SCAN": {"forms": 23, "paths": 25, "further_tops_looked_at": 36}}, "forms": [{"form": "A", "F": {"height_A": -0.09, "neighbours_A": {"Si": [1.69], "Al": [1.84]}, "next_atom_beyond_those_A": 2.26, "Voronoi_volume_A3": 11.3, "Bader_charge_e": -0.98, "moment_muB": -0.0}, "over_the_lowest_form_eV": {"r²SCAN": 0.0}}, {"form": "B", "F": {"height_A": -0.13, "neighbours_A": {"Si": [1.71], "Al": [1.79]}, "next_atom_beyond_those_A": 2.32, "Voronoi_volume_A3": 11.8, "Bader_charge_e": -0.98, "moment_muB": 0.0}, "over_the_lowest_form_eV": {"r²SCAN": 0.01}}, {"form": "C", "F": {"height_A": -0.15, "neighbours_A": {"Si": [1.7], "Al": [1.8]}, "next_atom_beyond_those_A": 2.27, "Voronoi_volume_A3": 11.7, "Bader_charge_e": -0.97, "moment_muB": 0.01}, "over_the_lowest_form_eV": {"r²SCAN": 0.06}}, {"form": "D", "F": {"height_A": -0.12, "neighbours_A": {"Si": [1.7], "Al": [1.97]}, "next_atom_beyond_those_A": 2.2, "Voronoi_volume_A3": 11.2, "Bader_charge_e": -1.01, "moment_muB": -0.0}, "over_the_lowest_form_eV": {"r²SCAN": 0.13}}, {"form": "E", "F": {"height_A": -0.28, "neighbours_A": {"Al": [1.93, 1.98]}, "next_atom_beyond_those_A": 2.19, "Voronoi_volume_A3": 10.1, "Bader_charge_e": -0.96, "moment_muB": 0.0}, "over_the_lowest_form_eV": {"r²SCAN": 0.7}}, {"form": "F", "F": {"height_A": -0.16, "neighbours_A": {"Si": [1.71], "Al": [1.91]}, "next_atom_beyond_those_A": 2.25, "Voronoi_volume_A3": 11.6, "Bader_charge_e": -1.03, "moment_muB": 0.01}, "over_the_lowest_form_eV": {"r²SCAN": 0.79}}, {"form": "G", "F": {"height_A": -0.16, "neighbours_A": {"Al": [1.8], "Si": [1.87]}, "next_atom_beyond_those_A": 2.2, "Voronoi_volume_A3": 10.2, "Bader_charge_e": -0.99, "moment_muB": 0.0}, "over_the_lowest_form_eV": {"r²SCAN": 0.82}}, {"form": "H", "F": {"height_A": -0.1, "neighbours_A": {"Si": [1.67], "Al": [1.9], "Ru": [2.18]}, "next_atom_beyond_those_A": 2.56, "Voronoi_volume_A3": 11.6, "Bader_charge_e": -0.99, "moment_muB": 0.01}, "over_the_lowest_form_eV": {"r²SCAN": 0.85}}, {"form": "I", "F": {"height_A": -0.19, "neighbours_A": {"Si": [1.73], "Al": [1.87]}, "next_atom_beyond_those_A": 2.34, "Voronoi_volume_A3": 12.1, "Bader_charge_e": -0.98, "moment_muB": 0.0}, "over_the_lowest_form_eV": {"r²SCAN": 0.9}}, {"form": "J", "F": {"height_A": -0.82, "neighbours_A": {"Al": [1.92, 1.95], "Ru": [2.11]}, "next_atom_beyond_those_A": 2.59, "Voronoi_volume_A3": 11.7, "Bader_charge_e": -0.95, "moment_muB": 0.0}, "atoms_between_sites": ["F", "Ru"], "host_atoms_well_off_their_sites": 1, "over_the_lowest_form_eV": {"r²SCAN": 1.11}}, {"form": "K", "F": {"height_A": -2.31, "neighbours_A": {"Al": [1.89, 2.02], "Ru": [2.11, 2.27]}, "next_atom_beyond_those_A": 2.6, "Voronoi_volume_A3": 10.7, "Bader_charge_e": -0.95, "moment_muB": 0.0}, "over_the_lowest_form_eV": {"r²SCAN": 1.59}}], "main_hops": [{"hop": 1, "between_forms": ["J", "I"], "atoms_that_move_A": [["F", 1.77], ["Ru", 0.97]], "F_at_the_top": {"height_A": -0.31, "neighbours_A": {"Al": [1.8], "Si": [1.88]}, "next_atom_beyond_those_A": 2.2, "Voronoi_volume_A3": 11.8, "Bader_charge_e": -0.99, "moment_muB": 0.01}, "top_over_its_two_ends_eV": {"r²SCAN": [0.53, 0.73]}, "top_over_the_lowest_form_eV": {"r²SCAN": 1.64}}, {"hop": 2, "between_forms": ["H", "B"], "atoms_that_move_A": [["F", 2.95]], "F_at_the_top": {"height_A": -0.21, "neighbours_A": {"Al": [1.83, 2.25], "Si": [2.11, 2.37], "Ru": [2.33]}, "next_atom_beyond_those_A": 2.53, "Voronoi_volume_A3": 10.1, "Bader_charge_e": -0.98, "moment_muB": 0.0}, "top_over_its_two_ends_eV": {"r²SCAN": [0.86, 1.7]}, "top_over_the_lowest_form_eV": {"r²SCAN": 1.71}}, {"hop": 3, "between_forms": ["H", "I"], "atoms_that_move_A": [["F", 2.43]], "F_at_the_top": {"height_A": -0.17, "neighbours_A": {"Al": [1.85, 2.26], "Si": [2.03, 2.39], "Ru": [2.22]}, "next_atom_beyond_those_A": 2.47, "Voronoi_volume_A3": 10.0, "Bader_charge_e": -0.99, "moment_muB": -0.0}, "top_over_its_two_ends_eV": {"r²SCAN": [0.88, 0.82]}, "top_over_the_lowest_form_eV": {"r²SCAN": 1.73}}, {"hop": 4, "between_forms": ["F", "K"], "atoms_that_move_A": [["F", 2.53]], "F_at_the_top": {"height_A": -1.45, "neighbours_A": {"Al": [1.86, 1.9], "Ru": [2.22, 2.23]}, "next_atom_beyond_those_A": 2.72, "Voronoi_volume_A3": 11.1, "Bader_charge_e": -0.99, "moment_muB": -0.0}, "top_over_its_two_ends_eV": {"r²SCAN": [1.05, 0.24]}, "top_over_the_lowest_form_eV": {"r²SCAN": 1.84}}, {"hop": 5, "between_forms": ["K", "D"], "atoms_that_move_A": [["F", 4.02]], "F_at_the_top": {"height_A": -1.39, "neighbours_A": {"Al": [1.78, 2.09], "Ru": [2.19, 2.27]}, "next_atom_beyond_those_A": 2.8, "Voronoi_volume_A3": 11.8, "Bader_charge_e": -0.97, "moment_muB": -0.0}, "top_over_its_two_ends_eV": {"r²SCAN": [0.33, 1.78]}, "top_over_the_lowest_form_eV": {"r²SCAN": 1.92}}, {"hop": 6, "between_forms": ["E", "G"], "atoms_that_move_A": [["F", 3.66]], "F_at_the_top": {"height_A": 0.07, "neighbours_A": {"Si": [1.59], "Ru": [1.92]}, "next_atom_beyond_those_A": 2.46, "Voronoi_volume_A3": 13.2, "Bader_charge_e": -0.9, "moment_muB": 0.0}, "top_over_its_two_ends_eV": {"r²SCAN": [1.24, 1.11]}, "top_over_the_lowest_form_eV": {"r²SCAN": 1.93}}], "lowest_route_along_[001]": {"hops_in_a_repeat": 23, "repeat_A": {"[001]": 38.78, "[1-10]": 0.0}, "highest_hop": 5, "migration_barrier_eV": {"r²SCAN": 1.92, "PBEsol": 1.68, "RPBE": 1.59}}, "lowest_route_along_[1-10]": {"hops_in_a_repeat": 10, "repeat_A": {"[001]": 14.91, "[1-10]": 4.22}, "highest_hop": 6, "migration_barrier_eV": {"r²SCAN": 1.93, "PBEsol": 1.95, "RPBE": 1.78}}}], "result": {"in the perfect crystal": {"migration_barrier_eV": {"r²SCAN": 0.12, "PBEsol": 0.12, "RPBE": 0.1}}, "along [001]": {"migration_barrier_eV": {"r²SCAN": 1.92, "PBEsol": 1.68, "RPBE": 1.59}}, "along [1-10]": {"migration_barrier_eV": {"r²SCAN": 1.93, "PBEsol": 1.95, "RPBE": 1.78}}, "segregation_energy_eV_negative_if_bound": {"r²SCAN": -3.1, "PBEsol": -2.93, "RPBE": -2.88}, "easiest_top_over_the_lowest_state_in_the_perfect_crystal_eV": {"r²SCAN": -1.19, "PBEsol": -1.25, "RPBE": -1.29}, "easiest_direction_less_the_perfect_crystal_eV": {"r²SCAN": 1.8, "PBEsol": 1.56, "RPBE": 1.49}, "agreement": "The methods agree on the sign. In r²SCAN, PBEsol and RPBE the migration barrier is higher along the interface. They span 0.31 eV, or 17% of the largest.", "with_the_segregation_energy_counted": {"about": "That difference plus the segregation energy is the change in the activation energy of the flux that this defect carries, while it's dilute and in equilibrium with the perfect crystal. A strongly bound one soon fills its sites, and then gains less. Another defect may carry more.", "easiest_direction_less_the_perfect_crystal_eV": {"r²SCAN": -1.31, "PBEsol": -1.36, "RPBE": -1.39}, "agreement": "The methods agree on the sign. In r²SCAN, PBEsol and RPBE that flux has a lower activation energy along the interface. They span 0.08 eV, or 6% of the largest."}, "log10_rates": {"about": "The common logarithm of (kT/h) exp(−E/kT), per second, with that migration barrier as E. The prefactor is assumed, and entropies and correlation are left out, so it may be off by a few powers of ten. It's for a defect that is already there.", "at_100_C": {"easiest direction": {"r²SCAN": -13.0, "PBEsol": -9.8, "RPBE": -8.6, "spread": 4.4}, "perfect crystal": {"r²SCAN": 11.3, "PBEsol": 11.3, "RPBE": 11.5, "spread": 0.2}}, "at_400_C": {"easiest direction": {"r²SCAN": -1.2, "PBEsol": 0.6, "RPBE": 1.2, "spread": 2.4}, "perfect crystal": {"r²SCAN": 12.2, "PBEsol": 12.2, "RPBE": 12.4, "spread": 0.2}}}}, "structures": {"of": "F as an interstitial, at the interface, relaxed in r²SCAN", "cell_A": [[-8.9482, 8.4365, 0.0], [-5.9655, -12.6547, 0.0], [-0.5415, -0.1772, 22.9711]], "interface_at_z_A": 11.49, "symbols": "Ru Al Ru Al Ru Al Ru Al Ru Al Ru Al Ru Al Ru Al Ru Al Ru Al Ru Al Ru Al Ru Al Si Si Si Si Si Si Si Si Si Si Si Si Si Si Si Si Si Si Si Si C C C C C C C C C C C C C C C C C C C C Ru Al Ru Al Ru Al Ru Al Ru Al Ru Al Ru Al Ru Al Ru Al Ru Al Ru Al Ru Al Ru Al Ru Al Ru Al Ru Al Ru Al Ru Al Ru Al Ru Al Ru Al Ru Al Ru Al Ru Al Ru Al Ru Al Ru Al Ru Al Ru Al Ru Al Ru Al Ru Al Ru Al Ru Al Ru Al Ru Al Ru Al Ru Al Ru Al Ru Al Ru Al Ru Al Ru Al Ru Al Ru Al Ru Al Ru Al Ru Al Ru Al Ru Al Ru Al Ru Al Al Al Al Al Al Al Al Al Al Al Al Al Al Ru Ru Ru Ru Ru Ru Ru Ru Ru Ru Ru Ru Ru Si Si Si Si Si Si Si Si Si Si Si Si Si Si Si Si Si Si Si Si C C C C C C C C C C C C C C C C C C C C Si Si Si Si Si Si Si Si Si Si Si Si Si Si Si Si Si Si Si Si C C C C C C C C C C C C C C C C C C C C Si Si Si Si Si Si Si Si Si Si Si Si Si Si Si Si Si Si Si Si C C C C C C C C C C C C C C C C C C C C F", "lowest_form_A": [[2.56, -0.13, 22.76], [4.0, 2.0, 22.81], [2.34, 4.07, 22.87], [3.91, 6.07, 22.73], [5.43, -4.34, 22.7], [6.94, -2.29, 22.86], [5.54, -0.12, 22.68], [7.03, 1.98, 22.83], [5.48, 4.14, 22.74], [7.07, 6.16, 22.79], [5.53, 8.17, 22.89], [6.97, 10.38, 22.79], [8.44, -4.4, 22.74], [9.92, -2.25, 22.89], [8.53, -0.26, 22.64], [9.95, 1.86, 22.8], [8.54, 4.11, 22.5], [10.06, 6.24, 22.85], [8.48, 8.36, 22.82], [3.98, -2.22, 22.8], [11.59, -0.19, 22.7], [12.89, 1.96, 22.82], [11.43, 4.07, 22.62], [7.03, -6.48, 22.89], [-0.46, -0.21, 22.61], [0.99, 1.92, 22.87], [4.41, 6.72, 20.15], [10.4, -2.6, 20.2], [5.14, 9.6, 20.2], [11.1, 0.33, 20.18], [8.13, -0.46, 20.19], [-0.07, -0.06, 20.18], [11.87, 3.26, 20.25], [8.86, 2.47, 20.21], [5.89, 1.64, 20.21], [9.65, -5.54, 20.23], [6.62, -6.36, 20.2], [9.64, 5.47, 20.21], [6.62, 4.6, 20.21], [3.66, 3.75, 20.2], [7.4, -3.44, 20.25], [4.38, -4.24, 20.2], [7.38, 7.55, 20.23], [5.14, -1.35, 20.23], [2.13, -2.16, 20.19], [2.94, 0.76, 20.23], [11.64, -1.34, 20.79], [8.68, -2.14, 20.94], [12.36, 1.54, 20.82], [9.38, 0.8, 20.83], [6.4, -0.06, 20.77], [13.06, 4.59, 20.89], [10.1, 3.76, 20.86], [7.15, 2.91, 20.88], [4.17, 2.05, 20.76], [7.91, -5.15, 20.81], [10.87, 6.75, 20.86], [7.9, 5.81, 20.84], [4.9, 5.03, 20.8], [1.95, 4.15, 20.78], [5.67, -3.04, 20.84], [8.62, 8.82, 20.77], [5.66, 7.93, 20.79], [3.4, -0.95, 20.83], [6.34, 10.91, 20.83], [1.18, 1.15, 20.88], [3.04, 2.17, 1.89], [4.58, 4.25, 1.9], [3.05, 6.33, 1.9], [4.46, 8.48, 1.95], [6.01, -2.04, 1.88], [7.54, 0.04, 1.83], [6.04, 2.14, 1.86], [7.54, 4.25, 1.85], [6.01, 6.41, 1.82], [7.56, 8.48, 1.98], [6.03, 10.55, 1.83], [1.55, 0.02, 1.89], [8.99, -2.08, 1.93], [10.52, 0.02, 1.83], [9.03, 2.14, 1.83], [10.49, 4.24, 1.84], [9.04, 6.35, 1.85], [4.59, -4.18, 1.9], [3.05, -2.08, 1.89], [4.51, 0.06, 1.91], [11.98, 2.16, 1.86], [13.52, 4.22, 1.88], [12.02, 6.32, 1.9], [7.5, -4.18, 1.86], [9.01, -6.32, 1.91], [10.44, -4.19, 1.98], [3.05, 4.26, 4.01], [4.54, 6.37, 4.0], [11.97, 0.04, 4.0], [13.48, 2.14, 3.99], [6.04, 0.05, 3.96], [7.53, 2.16, 3.98], [6.03, 4.27, 3.96], [7.5, 6.37, 3.97], [6.01, 8.47, 3.99], [7.51, 10.57, 3.99], [0.07, 0.02, 3.98], [1.55, 2.15, 4.03], [9.02, 0.04, 3.95], [10.51, 2.15, 3.99], [9.02, 4.25, 3.94], [10.51, 6.36, 3.99], [9.03, 8.47, 3.99], [4.54, -2.07, 4.0], [3.03, 0.03, 3.99], [4.53, 2.15, 3.99], [12.01, 4.24, 3.97], [7.54, -6.31, 4.03], [6.04, -4.19, 3.98], [7.51, -2.06, 4.01], [8.98, -4.19, 4.01], [10.5, -2.08, 4.03], [3.04, 6.39, 6.14], [4.53, 8.48, 6.11], [12.01, 2.14, 6.14], [13.49, 4.25, 6.1], [6.01, 2.17, 6.08], [7.51, 4.27, 6.05], [6.02, 6.38, 6.12], [7.51, 8.48, 6.06], [6.02, 10.58, 6.14], [1.54, 0.05, 6.1], [9.01, -6.29, 6.15], [10.48, -4.17, 6.09], [9.02, 2.15, 6.08], [10.54, 4.25, 6.02], [9.0, 6.37, 6.06], [4.54, -4.18, 6.07], [3.03, -2.06, 6.09], [4.54, 0.05, 6.05], [3.04, 2.17, 6.13], [4.53, 4.28, 6.08], [12.01, 6.35, 6.1], [7.52, -4.19, 6.1], [6.04, -2.06, 6.1], [7.52, 0.05, 6.05], [9.0, -2.07, 6.14], [10.5, 0.04, 6.1], [12.0, 0.05, 8.26], [13.49, 2.15, 8.33], [11.98, 4.21, 8.22], [7.51, -6.31, 8.24], [6.02, 4.31, 8.2], [7.55, 6.38, 8.19], [6.04, 8.52, 8.22], [7.51, 10.62, 8.27], [0.05, 0.02, 8.24], [1.57, 2.16, 8.27], [9.0, -4.14, 8.24], [10.48, -2.05, 8.28], [9.09, 4.24, 8.07], [10.48, 6.38, 8.1], [8.98, 8.51, 8.14], [4.56, -2.06, 8.14], [3.06, 0.05, 8.16], [4.52, 2.19, 8.22], [3.0, 4.32, 8.19], [4.53, 6.41, 8.27], [6.03, -4.19, 8.16], [7.49, -2.08, 8.27], [6.02, 0.05, 8.14], [7.51, 2.16, 8.12], [8.97, 0.0, 8.18], [10.52, 2.1, 8.23], [13.41, 4.28, 10.25], [7.46, -4.26, 10.18], [7.56, 8.56, 10.19], [1.66, 0.12, 10.18], [10.46, -4.2, 10.26], [10.39, 0.03, 10.15], [4.5, -4.17, 10.1], [4.6, 0.16, 10.19], [4.4, 4.33, 10.14], [4.63, 8.49, 10.21], [7.4, 0.02, 10.18], [7.76, 4.25, 10.02], [10.48, 4.12, 10.26], [12.01, 1.93, 10.85], [11.91, 6.34, 10.33], [6.1, 6.49, 10.4], [6.09, 10.79, 10.78], [9.02, -6.31, 10.36], [8.83, -2.07, 10.82], [9.14, 6.35, 10.32], [3.1, -2.05, 10.34], [3.09, 2.18, 10.45], [2.94, 6.44, 10.63], [5.86, -2.06, 10.36], [6.07, 2.16, 10.28], [8.94, 2.12, 10.26], [9.56, -5.56, 12.58], [6.62, -6.33, 12.59], [10.42, -2.62, 12.6], [7.33, -3.37, 12.65], [4.35, -4.3, 12.66], [11.07, 0.43, 12.65], [8.14, -0.43, 12.68], [5.17, -1.31, 12.57], [2.18, -2.17, 12.55], [11.79, 3.44, 12.7], [8.86, 2.53, 12.59], [5.88, 1.64, 12.63], [2.92, 0.92, 12.61], [-0.09, 0.02, 12.62], [9.56, 5.53, 12.6], [6.61, 4.56, 13.08], [3.6, 3.62, 12.61], [7.3, 7.47, 12.59], [4.5, 6.64, 12.52], [5.1, 9.66, 12.66], [7.85, -5.07, 13.28], [10.85, 6.71, 13.34], [8.64, -2.15, 13.21], [5.6, -3.01, 13.29], [8.57, 8.78, 13.24], [9.37, 0.83, 13.3], [6.4, -0.05, 13.3], [3.41, -0.85, 13.19], [6.4, 10.93, 13.17], [10.07, 3.83, 13.29], [7.15, 2.87, 13.39], [4.19, 2.04, 13.4], [1.17, 1.22, 13.31], [13.1, 4.64, 13.29], [7.84, 5.86, 13.39], [4.85, 4.97, 13.32], [1.89, 4.14, 13.27], [5.6, 7.98, 13.29], [11.64, -1.3, 13.14], [12.33, 1.7, 13.22], [1.89, 4.15, 15.16], [7.86, -5.09, 15.17], [11.62, -1.32, 15.11], [8.63, -2.16, 15.15], [5.62, -3.0, 15.18], [12.32, 1.67, 15.16], [9.36, 0.81, 15.18], [6.38, -0.05, 15.18], [3.4, -0.88, 15.12], [13.09, 4.62, 15.18], [10.09, 3.79, 15.18], [7.14, 2.88, 15.25], [4.16, 2.05, 15.23], [1.16, 1.22, 15.17], [10.86, 6.72, 15.2], [7.87, 5.88, 15.24], [4.85, 5.0, 15.21], [8.6, 8.81, 15.14], [5.61, 7.97, 15.16], [6.38, 10.92, 15.13], [9.12, -3.85, 15.79], [6.14, -4.68, 15.83], [9.88, -0.9, 15.74], [6.9, -1.75, 15.78], [3.88, -2.58, 15.77], [10.6, 2.08, 15.79], [7.64, 1.19, 15.84], [4.65, 0.35, 15.82], [1.65, -0.48, 15.76], [11.36, 5.02, 15.82], [8.37, 4.18, 15.85], [5.4, 3.32, 15.84], [2.41, 2.47, 15.81], [8.37, -6.78, 15.8], [9.12, 7.14, 15.82], [6.11, 6.28, 15.81], [3.13, 5.43, 15.78], [6.86, 9.23, 15.77], [3.87, 8.4, 15.75], [13.59, 2.9, 15.76], [3.14, 5.42, 17.67], [9.12, -3.85, 17.7], [3.88, 8.39, 17.66], [9.87, -0.91, 17.66], [6.89, -1.75, 17.69], [13.59, 2.9, 17.68], [10.61, 2.07, 17.69], [7.63, 1.21, 17.71], [4.65, 0.36, 17.71], [8.37, -6.78, 17.68], [11.36, 5.02, 17.71], [8.38, 4.18, 17.72], [5.39, 3.33, 17.71], [2.41, 2.48, 17.7], [6.14, -4.67, 17.71], [9.12, 7.14, 17.7], [6.13, 6.28, 17.69], [3.89, -2.58, 17.67], [6.87, 9.22, 17.67], [1.66, -0.48, 17.66], [10.36, -2.58, 18.3], [7.41, -3.42, 18.34], [11.1, 0.37, 18.28], [8.15, -0.49, 18.3], [5.15, -1.34, 18.32], [11.85, 3.32, 18.34], [8.88, 2.48, 18.32], [5.91, 1.63, 18.32], [2.9, 0.77, 18.31], [6.64, -6.38, 18.32], [9.63, 5.45, 18.33], [6.64, 4.59, 18.33], [3.66, 3.74, 18.3], [9.63, -5.55, 18.32], [4.4, -4.26, 18.3], [7.38, 7.53, 18.31], [4.39, 6.69, 18.27], [2.14, -2.16, 18.29], [5.14, 9.64, 18.29], [-0.09, -0.05, 18.29], [6.55, 4.51, 11.39]], "top_of_the_easiest_route_A": [[2.56, -0.13, 22.76], [4.0, 2.0, 22.81], [2.34, 4.07, 22.87], [3.91, 6.07, 22.73], [5.43, -4.34, 22.7], [6.94, -2.29, 22.86], [5.54, -0.12, 22.68], [7.03, 1.98, 22.83], [5.48, 4.14, 22.74], [7.07, 6.16, 22.79], [5.53, 8.17, 22.89], [6.97, 10.38, 22.79], [8.44, -4.4, 22.74], [9.92, -2.25, 22.89], [8.53, -0.26, 22.64], [9.95, 1.86, 22.8], [8.54, 4.11, 22.5], [10.06, 6.24, 22.85], [8.48, 8.36, 22.82], [3.98, -2.22, 22.8], [11.59, -0.19, 22.7], [12.89, 1.96, 22.82], [11.43, 4.07, 22.62], [7.03, -6.48, 22.89], [-0.46, -0.21, 22.61], [0.99, 1.92, 22.87], [4.41, 6.72, 20.15], [10.4, -2.6, 20.2], [5.14, 9.6, 20.2], [11.1, 0.33, 20.18], [8.13, -0.46, 20.19], [-0.07, -0.06, 20.18], [11.87, 3.26, 20.25], [8.86, 2.47, 20.21], [5.89, 1.64, 20.21], [9.65, -5.54, 20.23], [6.62, -6.36, 20.2], [9.64, 5.47, 20.21], [6.62, 4.6, 20.21], [3.66, 3.75, 20.2], [7.4, -3.44, 20.25], [4.38, -4.24, 20.2], [7.38, 7.55, 20.23], [5.14, -1.35, 20.23], [2.13, -2.16, 20.19], [2.94, 0.76, 20.23], [11.64, -1.34, 20.79], [8.68, -2.14, 20.94], [12.36, 1.54, 20.82], [9.38, 0.8, 20.83], [6.4, -0.06, 20.77], [13.06, 4.59, 20.89], [10.1, 3.76, 20.86], [7.15, 2.91, 20.88], [4.17, 2.05, 20.76], [7.91, -5.15, 20.81], [10.87, 6.75, 20.86], [7.9, 5.81, 20.84], [4.9, 5.03, 20.8], [1.95, 4.15, 20.78], [5.67, -3.04, 20.84], [8.62, 8.82, 20.77], [5.66, 7.93, 20.79], [3.4, -0.95, 20.83], [6.34, 10.91, 20.83], [1.18, 1.15, 20.88], [3.05, 2.18, 1.88], [4.59, 4.26, 1.9], [3.06, 6.34, 1.9], [4.46, 8.49, 1.95], [6.02, -2.04, 1.88], [7.55, 0.05, 1.83], [6.05, 2.15, 1.86], [7.54, 4.26, 1.85], [6.02, 6.42, 1.82], [7.57, 8.49, 1.99], [6.03, 10.56, 1.83], [1.56, 0.03, 1.89], [9.0, -2.07, 1.93], [10.53, 0.03, 1.84], [9.04, 2.15, 1.83], [10.49, 4.26, 1.84], [9.04, 6.37, 1.85], [4.6, -4.17, 1.9], [3.06, -2.07, 1.89], [4.52, 0.07, 1.9], [11.98, 2.17, 1.86], [13.52, 4.24, 1.88], [12.02, 6.34, 1.9], [7.51, -4.17, 1.86], [9.02, -6.31, 1.9], [10.44, -4.18, 1.98], [3.07, 4.29, 4.01], [4.56, 6.39, 4.01], [11.98, 0.06, 4.0], [13.5, 2.16, 3.99], [6.05, 0.06, 3.96], [7.54, 2.17, 3.98], [6.05, 4.29, 3.97], [7.5, 6.39, 3.97], [6.02, 8.5, 4.0], [7.53, 10.59, 3.97], [0.09, 0.04, 3.97], [1.58, 2.17, 4.02], [9.04, 0.06, 3.96], [10.52, 2.17, 3.98], [9.02, 4.28, 3.94], [10.51, 6.38, 3.99], [9.04, 8.49, 3.99], [4.55, -2.05, 4.0], [3.06, 0.06, 3.98], [4.55, 2.18, 3.98], [12.01, 4.27, 3.96], [7.56, -6.28, 4.01], [6.06, -4.17, 3.98], [7.53, -2.05, 4.01], [9.01, -4.17, 4.02], [10.52, -2.05, 4.03], [3.08, 6.42, 6.15], [4.54, 8.52, 6.13], [12.01, 2.19, 6.12], [13.53, 4.28, 6.05], [6.02, 2.19, 6.08], [7.53, 4.29, 6.07], [6.04, 6.42, 6.15], [7.52, 8.51, 6.07], [6.07, 10.62, 6.1], [1.6, 0.08, 6.06], [9.06, -6.25, 6.13], [10.53, -4.13, 6.11], [9.04, 2.17, 6.09], [10.5, 4.28, 6.03], [9.0, 6.4, 6.07], [4.55, -4.15, 6.06], [3.05, -2.04, 6.09], [4.56, 0.07, 6.05], [3.08, 2.2, 6.13], [4.57, 4.31, 6.1], [12.02, 6.39, 6.07], [7.56, -4.15, 6.1], [6.06, -2.04, 6.09], [7.53, 0.08, 6.04], [9.03, -2.03, 6.13], [10.54, 0.07, 6.12], [12.01, 0.11, 8.33], [13.53, 2.2, 8.13], [12.0, 4.35, 8.12], [7.56, -6.2, 8.18], [6.05, 4.33, 8.2], [7.56, 6.4, 8.24], [6.07, 8.56, 8.26], [7.55, 10.65, 8.26], [0.13, 0.12, 8.15], [1.66, 2.24, 8.25], [9.05, -4.09, 8.24], [10.53, -2.01, 8.27], [9.07, 4.27, 8.14], [10.46, 6.42, 8.09], [9.0, 8.54, 8.15], [4.58, -2.04, 8.15], [3.1, 0.08, 8.16], [4.56, 2.23, 8.25], [3.08, 4.37, 8.24], [4.58, 6.44, 8.32], [6.05, -4.15, 8.15], [7.52, -2.06, 8.25], [6.04, 0.07, 8.13], [7.5, 2.19, 8.11], [8.98, 0.04, 8.16], [10.55, 2.15, 8.22], [13.56, 4.63, 10.14], [7.48, -4.22, 10.18], [7.61, 8.47, 10.22], [1.66, 0.17, 10.18], [10.57, -4.12, 10.28], [10.27, -0.02, 10.19], [4.53, -4.14, 10.1], [4.64, 0.18, 10.19], [4.54, 4.35, 10.24], [4.71, 8.42, 10.27], [7.42, 0.05, 10.18], [7.66, 4.32, 10.18], [10.51, 4.14, 10.26], [11.85, 1.58, 11.05], [11.93, 6.38, 10.3], [6.17, 6.32, 10.54], [6.4, 10.69, 10.92], [9.12, -6.18, 10.31], [8.86, -2.07, 10.84], [9.21, 6.36, 10.35], [3.18, -2.03, 10.31], [3.13, 2.21, 10.46], [2.96, 6.51, 10.66], [5.93, -2.04, 10.36], [6.12, 2.21, 10.32], [8.93, 2.16, 10.22], [9.54, -5.57, 12.58], [6.58, -6.36, 12.58], [10.39, -2.64, 12.64], [7.3, -3.4, 12.65], [4.32, -4.33, 12.67], [11.0, 0.35, 12.76], [8.1, -0.45, 12.7], [5.15, -1.33, 12.57], [2.16, -2.21, 12.59], [11.74, 3.36, 12.73], [8.82, 2.51, 12.57], [5.85, 1.65, 12.64], [2.9, 0.9, 12.61], [-0.08, -0.01, 12.64], [9.54, 5.51, 12.63], [6.57, 4.66, 12.66], [3.58, 3.6, 12.64], [7.28, 7.44, 12.62], [4.49, 6.6, 12.56], [5.08, 9.6, 12.71], [7.82, -5.1, 13.27], [10.83, 6.68, 13.36], [8.6, -2.18, 13.21], [5.57, -3.03, 13.28], [8.56, 8.76, 13.26], [9.31, 0.8, 13.34], [6.36, -0.05, 13.29], [3.39, -0.88, 13.19], [6.36, 10.9, 13.22], [10.04, 3.79, 13.3], [7.1, 2.94, 13.27], [4.16, 2.02, 13.41], [1.15, 1.21, 13.31], [13.07, 4.59, 13.24], [7.84, 5.84, 13.39], [4.82, 4.93, 13.31], [1.86, 4.11, 13.28], [5.58, 7.93, 13.33], [11.61, -1.35, 13.2], [12.3, 1.64, 13.28], [1.88, 4.14, 15.17], [7.84, -5.11, 15.16], [11.6, -1.36, 15.14], [8.61, -2.18, 15.16], [5.61, -3.02, 15.18], [12.3, 1.63, 15.18], [9.33, 0.8, 15.2], [6.36, -0.05, 15.18], [3.38, -0.9, 15.12], [13.07, 4.59, 15.16], [10.07, 3.77, 15.19], [7.1, 2.91, 15.17], [4.14, 2.04, 15.24], [1.14, 1.21, 15.18], [10.84, 6.7, 15.21], [7.85, 5.85, 15.23], [4.86, 4.97, 15.18], [8.59, 8.78, 15.16], [5.6, 7.94, 15.19], [6.36, 10.9, 15.15], [9.1, -3.86, 15.79], [6.12, -4.69, 15.83], [9.86, -0.92, 15.76], [6.88, -1.76, 15.78], [3.87, -2.59, 15.77], [10.58, 2.06, 15.8], [7.6, 1.21, 15.81], [4.63, 0.33, 15.82], [1.64, -0.5, 15.77], [11.35, 5.0, 15.82], [8.35, 4.16, 15.84], [5.38, 3.3, 15.84], [2.39, 2.46, 15.82], [8.35, -6.81, 15.79], [9.1, 7.11, 15.83], [6.1, 6.25, 15.81], [3.13, 5.4, 15.79], [6.86, 9.21, 15.79], [3.86, 8.37, 15.78], [13.57, 2.88, 15.77], [3.14, 5.41, 17.68], [9.12, -3.86, 17.7], [3.88, 8.37, 17.67], [9.86, -0.91, 17.66], [6.88, -1.75, 17.69], [13.58, 2.88, 17.68], [10.59, 2.06, 17.69], [7.62, 1.21, 17.69], [4.64, 0.35, 17.71], [8.36, -6.8, 17.68], [11.35, 5.01, 17.7], [8.36, 4.17, 17.72], [5.39, 3.32, 17.7], [2.4, 2.47, 17.7], [6.13, -4.68, 17.71], [9.11, 7.13, 17.7], [6.12, 6.26, 17.69], [3.88, -2.59, 17.67], [6.86, 9.21, 17.68], [1.65, -0.49, 17.67], [10.36, -2.59, 18.3], [7.4, -3.43, 18.34], [11.09, 0.36, 18.28], [8.14, -0.49, 18.29], [5.14, -1.34, 18.32], [11.84, 3.31, 18.34], [8.87, 2.48, 18.33], [5.9, 1.62, 18.32], [2.89, 0.76, 18.32], [6.63, -6.39, 18.32], [9.62, 5.44, 18.33], [6.63, 4.58, 18.33], [3.65, 3.73, 18.3], [9.62, -5.56, 18.32], [4.39, -4.26, 18.3], [7.38, 7.52, 18.32], [4.38, 6.68, 18.28], [2.13, -2.17, 18.29], [5.13, 9.63, 18.3], [-0.1, -0.06, 18.29], [13.33, 2.87, 10.09]]}, "run_times": ["search for forms and paths on the learned potential PET-MAD (317 atoms): 11,048 s on 16 vCPUs (Intel Xeon).", "r²SCAN relaxations of forms, paths and saddles in the DFT code, 20 runs (317 atoms): 20 to 184 s each on one H100.", "force constants on the learned potential PET-MAD, from which DFT's optimiser starts, 18 runs (317 atoms): 105 to 770 s each on 8 vCPUs (AMD EPYC, Intel Xeon).", "search for forms and paths on the learned potential PET-MAD, 21 runs (129 to 317 atoms): 4 to 9,054 s each on 8 vCPUs (AMD EPYC, Intel Xeon).", "r²SCAN single point, with a search for lower electronic states, in the DFT code, 21 runs (129 to 317 atoms): 78 to 193 s each on one H100.", "PBEsol stresses of the perfect crystal, for its lattice, in the DFT code (2 atoms): 5 s on 16 vCPUs (AMD EPYC).", "PBEsol single point, with a search for lower electronic states, in the DFT code, 6 runs (129 to 317 atoms): 24 to 43 s each on one H100.", "RPBE stresses of the perfect crystal, for its lattice, in the DFT code (2 atoms): 5 s on 16 vCPUs (AMD EPYC).", "RPBE single point, with a search for lower electronic states, in the DFT code, 6 runs (129 to 317 atoms): 24 to 41 s each on one H100.", "PBEsol single point, with a search for lower electronic states, in the DFT code (316 atoms): 660 s on 32 vCPUs (AMD EPYC).", "RPBE single point, with a search for lower electronic states, in the DFT code (316 atoms): 427 s on 32 vCPUs (AMD EPYC).", "r²SCAN relaxations of forms, paths and saddles in the DFT code, 24 runs (129 atoms): 36 to 2,987 s each on 8 vCPUs (AMD EPYC, AMD EPYC 9755, Intel Xeon, Intel Xeon 6975P-C).", "r²SCAN single point, with a search for lower electronic states, in the DFT code (128 atoms): 607 s on 16 vCPUs (Intel Xeon).", "PBEsol single point, with a search for lower electronic states, in the DFT code (128 atoms): 121 s on 16 vCPUs (AMD EPYC).", "RPBE single point, with a search for lower electronic states, in the DFT code (128 atoms): 146 s on 16 vCPUs (AMD EPYC)."]}